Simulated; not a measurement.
{"formula": "FeRh3", "space_group": "Cmmm", "property": "Bader charges", "method": {"name": "r²SCAN, with Bader's analysis of the density", "program": "our DFT code", "known_error": "In our tests on over 100 crystals, our DFT code's and VASP's mean charges of an element differed by 0.01 e in the median, and by about 0.3 e at most, in perchlorates, where our DFT code's match a calculation with all the electrons."}, "notes": ["Sites are numbered by element in the order of the structure's list, and are given only where an element's atoms differ by 0.05 e or more.", "A Bader charge is not an oxidation state: in a salt it's usually smaller, and in an alloy it also counts how the atoms share the space.", "Our own script averages the atoms' charges, and gives any maximum of the density on a bond between two like atoms of a non-metal or metalloid to those atoms.", "Electrons between the atoms, as in an electride, count as an atom's unless the density has a maximum there.", "The remaining notes are on the crystal's structure and ground state.", "r²SCAN puts the magnetic metals Cr, Fe and Co too low in energy beside many of their compounds, so one that has been made can seem unstable, most of all where that element is among its competing phases.", "r²SCAN can give a metal moments that are too large, or that the real one lacks, and can choose the wrong order."], "caution": "The crystal's structure or ground state is in some doubt; see the notes after the results.", "values": {"mean_charges_e": {"Fe": 0.71, "Rh": -0.24}, "charges_of_unlike_sites_e": {"Rh1": -0.14, "Rh2": -0.28}, "mean_basin_volumes_Å3": {"Fe": 10.3, "Rh": 14.5}}, "structure": {"cell": {"a": 5.374, "b": 7.434, "c": 2.695}, "sites": [["Fe", "2a", 0, 0, 0], ["Rh", "2b", 0.5, 0, 0], ["Rh", "4f", 0.25, 0.25, 0.5]], "relaxed_in": "r²SCAN", "starting_structure": "a calculated one from the Alexandria database"}, "ground_state": {"method": "r²SCAN", "program": "our DFT code", "energy_above_hull_meV_per_atom": 26, "magnetic_order": "antiferromagnetic"}, "notes_on_the_results": {"notes": ["The remaining notes are on the crystal's structure and ground state.", "Another structure of this formula, one from the Materials Project in space group P6_3/mmc, lies 6 meV per atom below the crystal."]}, "run_times": {"this_property": ["Our DFT code, r²SCAN single point with Bader charges (8 atoms, 840 k-points, spin-polarised): 27 s on 16 vCPUs (Intel Xeon)."]}}